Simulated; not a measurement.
{"formula": "K3SmSi2O7", "space_group": "P6_3/mcm", "property": "band gap", "method": {"name": "HSE06, without phonons or spin–orbit coupling", "program": "our DFT code", "known_error": "In our tests on crystals other than halides to which it gave 4 to 6 eV, HSE06 missed 14 measured band gaps by 0.4 eV on average, nearly always too narrow, and 28 edges of absorption by as much, either way."}, "notes": ["Real 4f levels can lie within the gap, and absorb light below it.", "The remaining notes are on the crystal's structure and ground state.", "Sm is calculated as trivalent, with its 4f electrons held in the core, so their moment and levels are left out. Its PAW file is pslibrary's, regenerated with an added f projector that was set by agreement with VASP.", "Sm's empty 4f level may really lie below the conduction band, and narrow the gap."], "caution": "The crystal's structure or ground state is in some doubt; see the notes after the results.", "values": {"band_gap_eV": 5.2, "gap_type": "direct", "valence_top_at": "Γ", "conduction_bottom_at": "Γ", "least_direct_gap_eV": 5.2}, "structure": {"cell": {"a": 9.992, "c": 14.511}, "sites": [["K", "2b", 0, 0, 0], ["K", "4c", "1/3", "2/3", 0.25], ["K", "12k", 0.3309, 0, 0.0888], ["Sm", "2a", 0, 0, 0.25], ["Sm", "4d", "1/3", "2/3", 0], ["Si", "12k", 0.3406, 0, 0.6435], ["O", "6g", 0.5969, 0, 0.25], ["O", "12k", 0.1783, 0, 0.6455], ["O", "24l", 0.1536, 0.4751, 0.5936]], "relaxed_in": "r²SCAN", "starting_structure": "a calculated one from the Materials Project"}, "ground_state": {"method": "r²SCAN", "program": "our DFT code", "energy_above_hull_meV_per_atom": 0, "band_gap_eV": 4.17, "magnetic_order_without_4f_moments": "none"}, "notes_on_the_results": {"notes": ["The remaining notes are on the crystal's structure and ground state.", "Learned potentials relaxed some other structures of this formula and put them higher, and DFT didn't calculate them, so one may still be lower."]}, "run_times": {"this_property": ["Our DFT code, HSE06 single point with band energies (78 atoms, 2×2×2 k-mesh, bands at 2 k-points): 8.1 min on 32 vCPUs (AMD EPYC)."]}}